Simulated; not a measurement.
{"formula": "GaP", "space_group": "P6_3mc", "property": "point defect", "of": {"defect": "S on P's site"}, "method": {"name": "HSE06 supercell at one k-point, with the atoms held where r²SCAN left them after a search in PBEsol, and corrected for its size", "program": "VASP 6.6.1, with our DFT code for the band gap and the permittivities, and pydefect 0.10.1 for the correction", "known_error": "Twenty donors' levels were 0.13 eV from measured ones on average, but the eight deeper than 0.1 eV were 0.3 off and the worst 1.2."}, "notes": ["Charges from +1 to −1 were calculated, in a supercell of 48 atoms whose images lie 10.0 Å apart. There, at one mean-value k-point, away from Γ, VASP relaxed ten defect structures with PBEsol, and then, with r²SCAN, the best at each charge that the defect held. A relaxation stops, often at its first step in the second functional, once it is predicted to gain under 4 meV more in the first or 8 meV in the second, and that gain is counted. One that runs out of steps may have up to 50 meV left. The size correction (after Kumagai and Oba) uses a static permittivity of 10.9 to 11.6 by axis.", "Only the nearest neighbours are listed, so longer bonds may be left out.", "A shallow level's depth isn't the hybrid's own, since the model takes its mass and permittivity from the study in r²SCAN.", "The remaining notes are on the crystal's structure and ground state.", "The gap in r²SCAN is typically 20 to 30% too narrow, by our tests."], "values": {"host_band_gap_eV": 2.17, "stable_charges": [1, 0], "transition_levels": [{"charges": "+1/0", "above_valence_band_eV": 2.14, "below_conduction_band_eV": 0.02, "kind": "shallow donor"}]}, "measured": ["Measured on GaP (phase not stated): defect level above the valence band 2.2437 eV (for S, 4.2 K, donor level, counted from valence band top, free-to-bound photoluminescence).", "Measured on GaP (phase not stated): defect level above the valence band 2.2437 eV (for S, 4.2 K, donor, free-to-bound luminescence).", "Measured on GaP (zincblende, F-43m): defect level below the conduction band 0.107 eV (for S, donor, P site).", "Measured on GaP (zincblende, F-43m): defect level below the conduction band 0.104 eV (for S, donor, P site).", "Measured on GaP (F-43m): defect level below the conduction band 104.2 meV, or 0.1042 eV (for S, donor)."], "structure": {"cell": {"a": 3.844, "c": 6.334}, "sites": [["Ga", "2b", "1/3", "2/3", 0], ["P", "2b", "1/3", "2/3", 0.3739]], "relaxed_in": "r²SCAN", "starting_structure": "a calculated one from the Open Quantum Materials Database"}, "ground_state": {"method": "r²SCAN", "program": "our DFT code", "energy_above_hull_meV_per_atom": 10, "magnetic_order": "none"}, "notes_on_the_results": {"notes": ["VASP then ran HSE06 on three of the defect's structures and on the perfect cell, with the atoms held. Those are the states that were stable in r²SCAN or might become so, and the hybrid hasn't tested any other charge. The valence-band top is the perfect cell's highest level, moved by r²SCAN's step from its k-point to the true top, and the gap of 2.2 eV is HSE06's by our DFT code.", "As the Fermi level rises through the gap, the defect's charge goes from +1 to 0. (+1/0) is shallow: no deeper state of its electron was found, and a hydrogen-like model with a calculated band mass of 0.2 free-electron masses binds it by roughly 0.022 eV. No negative state was found to be stable in the gap (though the crossing (+1/−1) lies only 0.04 eV inside the conduction band).", "Counting from the valence-band top, the study from r²SCAN's energies, in the same gap, has (+1/−1) at 2.11 eV.", "At a charge of +1, it has 4 Ga at 2.44 Å, where P had 4 Ga at 2.36 Å.", "The remaining notes are on the crystal's structure and ground state.", "The crystal lies 10 meV per atom above another structure of this formula, a measured one (COD 9008846) in space group F-43m."]}, "run_times": {"this_property": ["Our DFT code, r²SCAN single point (4 atoms, 144 k-points): 5 s on 4 vCPUs (Intel Xeon Platinum 8375C).", "Our DFT code, HSE06 single point with band energies (4 atoms, 144 k-points, bands at 2 k-points): 13 s on 16 vCPUs (AMD EPYC).", "Our DFT code, r²SCAN single point with band energies (4 atoms, 320 k-points, bands at 4 k-points): 5 s on 4 vCPUs (AMD EPYC).", "Our DFT code, r²SCAN DFPT Γ-point phonons, permittivity and Born charges with their ground state (4 atoms, 245 k-points, 600-point k-mesh for the density and further k-points of its own for the field's response): 34 s on 4 vCPUs (AMD EPYC).", "pydefect, finite-size charge corrections, 11 runs: 1 to 3 s each on 4 vCPUs (AMD EPYC), summing to 25 s.", "Its runs, timed or not, include those on the perfect crystal, and the semilocal search for the defect's structures."]}}